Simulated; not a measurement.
{"formula": "BaGa2Se4", "space_group": "Cccm", "property": "lattice thermal conductivity", "of": {"temperature_K": 300}, "method": {"name": "the phonons' Boltzmann equation with three-phonon, four-phonon and isotope scattering, and wave-like tunnelling between branches, on forces from r²SCAN+rVV10", "program": "The DFT code, phono3py 4.13 and FourPhonon 1.3, with our own scripts for the force constants", "known_error": "In our test of r²SCAN near 300 K on 44 crystals that are bonded in three dimensions, it lay typically 13% above single crystals' measured values and 50% above polycrystals', and one in ten was off by a factor of 2."}, "notes": ["The crystal is taken as perfectly ordered, and any mixing of its elements on one kind of site, as in a solid solution, would usually lower the conductivity, and greatly if their masses differ widely.", "The conductivity is a mean over directions, for the perfect lattice as it is at 0 K, whether or not that survives to this temperature.", "The force constants were fitted to the forces in 100 randomly displaced supercells, with Born charges found by perturbation theory with r²SCAN.", "The strongest bonds set the cubic forces' share, which says little of a loosely held atom.", "The carriers' medians are weighted by the heat that each mode carries, and that of the free path needn't be the product of the other two. These medians follow whichever modes still carry the heat, so more scattering can raise them.", "The carriers' speed along a direction is only its part that way, and the figures that name no direction are of the mean.", "Branches are counted from the lowest at each wavevector.", "The phonons' mesh has 550 wavevectors, and a listed mode's share of the heat is that of all its equivalent wavevectors together. The modes nearest Γ also stand for the longer waves that the mesh misses, so their shares, and those of the lowest frequencies, depend on the mesh.", "Tunnelling between branches is in the conductivity, and is left out of the shares of the heat and of the medians.", "The grains' walls are taken to scatter every phonon. The values by axis within one grain have the bulk crystal's tunnelling.", "An element's sites are numbered in the order in which the structure lists them.", "Wavevectors q are in the reciprocal axes of the conventional cell.", "The remaining notes are on the crystal's structure and ground state.", "The gap in r²SCAN+rVV10 is typically 20 to 30% too narrow, by our tests."], "structure": {"cell": {"a": 6.269, "b": 11.285, "c": 11.334}, "sites": [["Ba", "4a", 0, 0, 0.25], ["Ga", "8l", 0.0007, 0.2573, 0], ["Se", "8k", 0.25, 0.25, 0.163], ["Se", "8l", 0.2405, 0.9131, 0]], "relaxed_in": "r²SCAN+rVV10", "starting_structure": "a calculated one from the Materials Project"}, "values": {"conductivity_W_per_m_K": 2.5, "conductivity_by_axis_W_per_m_K": {"a": 4.1, "b": 1.9, "c": 1.6}, "isotopically_pure_conductivity_W_per_m_K": 2.6, "conductivity_in_100_nm_grains_W_per_m_K": 1.8, "conductivity_by_axis_within_one_100_nm_grain_W_per_m_K": {"a": 2.9, "b": 1.4, "c": 1.0}, "frequency_below_which_heat_is_carried_in_100_nm_grains_cm-1": {"50%": 47, "90%": 143}, "percent_of_heat_by_the_lowest_three_branches_in_100_nm_grains": 44, "lattice_thermal_diffusivity_mm2_per_s": 1.8, "isochoric_heat_capacity_MJ_per_m3_K": 1.38, "heat_carriers": {"median_free_path_nm": 27, "median_speed_km_per_s": 1.7, "median_lifetime_ps": 15, "percent_of_heat_capacity_that_carries_half_the_heat": 1.6}, "heat_carriers_along_the_best_direction": {"median_speed_km_per_s": 1.4, "median_lifetime_ps": 13, "percent_of_heat_capacity_that_carries_half_the_heat": 1.6}, "heat_carriers_along_the_worst_direction": {"median_speed_km_per_s": 1.3, "median_lifetime_ps": 24, "percent_of_heat_capacity_that_carries_half_the_heat": 0.38}, "frequency_below_which_heat_is_carried_cm-1": {"50%": 36, "90%": 115}, "percent_of_heat_by_frequency_cm-1": {"0 to 20": 23, "20 to 40": 32, "40 to 60": 16, "60 to 80": 11, "80 to 100": 5, "100 to 120": 3, "120 to 140": 1, "140 to 160": 2, "160 to 180": 0, "180 to 200": 1, "over 200": 5}, "percent_of_heat_by_branch": {"1": 19, "2": 20, "3": 19, "4": 5, "5": 5, "6": 2, "7 to 42": 29}, "modes_that_carry_the_most_heat": [{"branch": 3, "at": "q = (1/11, 0, 0)", "equivalent_wavevectors": 2, "frequency_cm-1": 20, "speed_km_per_s": 4.0, "lifetime_ps": 130, "percent_of_heat": 4.9}, {"branch": 3, "at": "q = (1/11, 0, 1/5)", "equivalent_wavevectors": 4, "frequency_cm-1": 25, "speed_km_per_s": 3.2, "lifetime_ps": 51, "percent_of_heat": 2.6}, {"branch": 2, "at": "q = (1/11, 1/5, 0)", "equivalent_wavevectors": 4, "frequency_cm-1": 16, "speed_km_per_s": 2.0, "lifetime_ps": 99, "percent_of_heat": 2.0}, {"branch": 2, "at": "q = (1/11, 0, 1/5)", "equivalent_wavevectors": 4, "frequency_cm-1": 16, "speed_km_per_s": 2.0, "lifetime_ps": 88, "percent_of_heat": 1.8}, {"branch": 2, "at": "q = (1/11, 1/5, 1/5)", "equivalent_wavevectors": 8, "frequency_cm-1": 20, "speed_km_per_s": 2.0, "lifetime_ps": 48, "percent_of_heat": 1.8}, {"branch": 3, "at": "q = (1/11, 1/5, 0)", "equivalent_wavevectors": 4, "frequency_cm-1": 27, "speed_km_per_s": 3.5, "lifetime_ps": 29, "percent_of_heat": 1.7}, {"branch": 3, "at": "q = (1/11, 1/5, 1/5)", "equivalent_wavevectors": 8, "frequency_cm-1": 31, "speed_km_per_s": 3.1, "lifetime_ps": 19, "percent_of_heat": 1.6}, {"branch": 1, "at": "q = (1/11, 0, 0)", "equivalent_wavevectors": 2, "frequency_cm-1": 8, "speed_km_per_s": 1.7, "lifetime_ps": 250, "percent_of_heat": 1.6}], "heat_capacity_weighted_anharmonic_linewidth_percent_of_frequency": 1.5, "cubic_forces_at_classical_thermal_displacements_percent_of_harmonic": 19, "four_phonon_percent_of_heat_carrying_phonons_scattering": 8, "tunnelling_percent_of_conductivity": 4}, "ground_state": {"method": "r²SCAN+rVV10", "program": "dft", "energy_above_hull_meV_per_atom": 0, "magnetic_order": "none"}, "notes_on_the_results": {"notes": ["The conductivity would be 8% higher without four-phonon scattering, and unchanged in the relaxation-time approximation.", "Our own correction for the longest sound waves, which phono3py's mesh samples poorly, gives 11% of the conductivity.", "Tunnelling isn't calculated again for the mean values without four-phonon scattering, with one isotope of each element and in grains, but is held at 0.10 W/(m K).", "By the fitted force constants, the lowest optical mode at Γ is 33 cm⁻¹, with 71% of its kinetic energy on Ba and 29% on Se (15% on Se1 and 14% on Se2); and the lowest mode of the waves that double the cell, at q = (0, 0, 1/2), is 23 cm⁻¹, moving the atoms mostly along a, with 47% of its kinetic energy on Se (24% on Se2 and 23% on Se1), 34% on Ba and 19% on Ga. Under 40 cm⁻¹ the fit can be off by tens of cm⁻¹, and can hide a weak instability.", "A separate calculation of its harmonic spectrum, by frozen waves, found no imaginary mode at its own wavevectors."]}, "run_times": {"this_property": ["Drawing of randomly displaced supercells: 1 s on 4 vCPUs (AMD EPYC).", "r²SCAN+rVV10 single point, 104 runs: from 10 s (42 atoms, 6 k-points) to 37 s (56 atoms, 2×2×2 k-mesh) on 16 vCPUs (AMD EPYC), summing to 36 min.", "r²SCAN DFPT permittivity and Born charges with their ground state (14 atoms, 48 k-points, further k-points of its own for the field's response): 32 s on 16 vCPUs (AMD EPYC).", "phono3py and FourPhonon, phonon Boltzmann transport with three-phonon scattering and randomly sampled four-phonon processes, after a fit of force constants to given forces (14 atoms, 550 three-phonon q-points): 4.3 min on 16 vCPUs (Intel Xeon).", "Together these used 11 vCPU-hours."]}}